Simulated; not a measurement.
{"formula": "BaU2Te5", "space_group": "I4/mcm", "property": "effective masses", "method": {"name": "r²SCAN+rVV10 without spin–orbit coupling or phonons, as the bare bands' conductivity masses, averaged over each edge's carriers at 300 K", "program": "The DFT code and BoltzTraP2 26.3.1"}, "notes": ["A carrier's mass is the harmonic mean over directions.", "The distance to the next band is the least at one k-point, among the states within 0.1 eV of the edge.", "The moments are held in their order, which a real crystal may have lost at 300 K. Another order, even of nearly the same energy, can halve or double a heavy mass.", "Values are capped at 50 mₑ. A heavier mass is only rough, and the interpolation's noise can make it far too light.", "In reality an actinide's 5f bands are much changed by spin–orbit coupling and by correlation, which are left out, so the figures for any edge that is made of them are only a rough guide.", "Coordinates of k are in the reciprocal axes of the conventional cell.", "The remaining notes are on the crystal's structure and ground state.", "A partly filled 5f shell has several states in r²SCAN, and a calculation can end in one that is up to 0.1 eV per atom above the lowest, with another gap and another ranking of the magnetic orders.", "The ground state's moments on uranium are the spins alone, without the orbital moments that spin–orbit coupling brings. The real moments on uranium, and their order, may be quite different, or they may vanish.", "The ground state's two gaps alone don't show whether spin–orbit coupling has inverted the bands.", "r²SCAN+rVV10 can choose the wrong magnetic order, or give one to a crystal that really has none."], "caution": "Some of these results are doubtful; see the notes after them.", "values": {"electron_mass_mₑ": 4.6, "electron_masses_by_direction_mₑ": {"in the ab plane": 3.1, "along c": "over 50"}, "electron_density_of_states_mass_mₑ": 5.1, "effective_density_of_conduction_states_at_300_K_per_cm3": 2.9e+20, "conduction_bottom_at": "zone-boundary point k = (0.5, 0.5, 0)", "distance_to_the_next_conduction_band_of_its_spin_eV": 0.1, "hole_mass_mₑ": 0.44, "hole_masses_by_direction_mₑ": {"in the ab plane": 0.34, "along c": 0.97}, "hole_density_of_states_mass_mₑ": 0.53, "effective_density_of_valence_states_at_300_K_per_cm3": 9.8e+18, "valence_top_at": "Γ", "distance_to_the_next_valence_band_of_its_spin_eV": 0.1}, "structure": {"cell": {"a": 8.405, "c": 14.757}, "sites": [["Ba", "4a", 0, 0, 0.25], ["U", "8h", 0.1547, 0.6547, 0], ["Te", "4c", 0, 0, 0], ["Te", "16l", 0.1482, 0.6482, 0.3641]], "relaxed_in": "r²SCAN+rVV10", "starting_structure": "a calculated one from the Materials Project"}, "ground_state": {"method": "r²SCAN+rVV10", "program": "dft", "energy_above_hull_meV_per_atom": 19, "magnetic_order": "antiferromagnetic", "kind_of_order_is_decided_in_this_method": false}, "notes_on_the_results": {"notes": ["Spin–orbit coupling, which is left out, takes much of r²SCAN+rVV10's gap, so the real masses may be far from these, and even several times lighter.", "Electrons, whose edge lies at the zone-boundary point k = (0.5, 0.5, 0): 3.09 mₑ in the ab plane and 110 along c, with a harmonic mean of 4.56. Their density-of-states mass, with all bands and valleys, is 5.10 mₑ. At the edge's own wavevector, the next band of its spin lies 0.16 eV higher. Among the states within 0.1 eV of the edge, that vertical distance falls to about 0.10 eV.", "HSE06 puts the conduction bottom at zone-boundary point k = (0, 0, 1), so the electrons' masses may differ from these.", "The gap of these bands, 0.19 eV, is well under HSE06's, 0.55, so their edges may be other states than the real ones, or have other shapes.", "The remaining notes are on the crystal's structure and ground state.", "In r²SCAN+rVV10, a gap as narrow as this crystal's is often half the real one, or less."], "on_the_method": {"known_error": "We have no test on magnets or on bands as narrow as its electrons', whose masses depend strongly on the functional, and whose real carriers often hop as small polarons."}}, "run_times": {"this_property": ["r²SCAN+rVV10 single point with band energies, 6 runs (16 atoms, 6×6×6 k-mesh, spin-polarised): from 52 s (bands at 27 k-points) to 2.8 min (bands at 320 k-points) on 16 vCPUs (AMD EPYC), summing to 10 min.", "BoltzTraP2, band interpolation and Boltzmann transport (16 atoms, 18 bands, 553 irreducible k-points): 21 s on 4 vCPUs (AMD EPYC).", "Together these used 2.8 vCPU-hours."]}}